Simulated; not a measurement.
{"formula": "Mn3Pd5", "space_group": "Cmmm", "property": "dilute substitutional solute", "of": {"solute": "P"}, "method": {"name": "r²SCAN supercell, relaxed in a fixed cell and corrected for its strain", "program": "dft", "known_error": "In pure non-magnetic metals, plain r²SCAN missed 22 measured heats of solution by 0.13 eV on average and up to 0.5, 32 changes of volume by 0.6 Å³ and up to 3.8, with transition metals' the worst, and 18 bindings with a vacancy by 0.07 eV and up to 0.2, and all three heats at saturation were 0.3 to 0.7 eV too high; no compound was checked; no magnet was checked in this functional."}, "notes": ["An element's sites are numbered in the order in which the structure lists them.", "The remaining notes are on the crystal's structure and ground state.", "r²SCAN can give a metal moments that are too large, or that the real one lacks, and can choose the wrong order.", "r²SCAN's large moments on Mn made several metals' volumes over 5% too large in our tests."], "structure": {"cell": {"a": 7.447, "b": 7.966, "c": 4.001}, "sites": [["Mn", "2a", 0, 0, 0], ["Mn", "4j", 0, 0.2669, 0.5], ["Pd", "2b", 0.5, 0, 0], ["Pd", "4e", 0.25, 0.25, 0], ["Pd", "4h", 0.2323, 0, 0.5]], "relaxed_in": "r²SCAN", "starting_structure": "a calculated one from the Materials Project"}, "values": {"replaces": "Mn", "site": ["Mn", "2a", 0, 0, 0], "heat_of_solution_from_its_element_eV": -0.89, "chemical_potential_of_the_replaced_atom_for_that_heat_from_its_element_eV": -0.88, "heat_of_solution_at_saturation_eV": 0.71, "change_of_volume_Å3_per_solute_atom": -3.0}, "ground_state": {"method": "r²SCAN", "program": "dft", "energy_above_hull_meV_per_atom": 2, "magnetic_order": "ferrimagnetic"}, "notes_on_the_results": {"notes": ["One atom of P took the place of one of Mn or Pd in a ferrimagnetic supercell of 64 atoms that repeats every 10.9 Å, and the atoms were relaxed in the fixed cell. Each of five unlike sites was calculated.", "Its heat of solution on Mn1 is −0.89 eV, counted from black P (space group Cmce; measured enthalpies usually start from red P or else from white P, which lies higher), so dissolving it gives off heat. That is for the growth of the host that favours the solute most, with a chemical potential, counted from the element at 0 K, of −0.88 eV for Mn, in equilibrium with solid MnPd₂ from the Materials Project and solid Mn₇Pd₉ from the Materials Project. The heat would be −0.47 eV on Pd1, −0.22 eV on Mn2, −0.16 eV on Pd2 and −0.01 eV on Pd3, in the growth that favours each. At saturation the heat on Mn1 is 0.71 eV, with chemical potentials, counted from the elements at 0 K, of −1.60 eV for P and −0.88 eV for Mn, in equilibrium with solid MnPd₂ from the Materials Project, solid Mn₇Pd₉ from the Materials Project and solid MnPd₅P from OQMD. That heat depends on how stable solid MnPd₅P really is, for which only a predicted structure was used. The higher the heat at saturation, the less dissolves.", "With the P on Mn1, relaxing moves the nearest atoms: 8 Pd by 0.09 Å inwards on average; 4 Mn by 0.08 Å outwards. The P stays on the site, and as nearest neighbours has 8 Pd at 2.51 to 2.68 Å and 4 Mn at 3.00 Å. By the cell's stress and the host's bulk modulus, each atom of P would shrink the crystal by 3.0 Å³, or 20% of a mean atom's volume. The P has next to no moment. It changes the crystal's net moment by +5.39 μB.", "On Pd1 the P would change the volume by −3.5 Å³, and has 8 Pd at 2.56 to 2.78 Å and 4 Mn at 2.86 Å. On Mn2 it would change the volume by −0.8 Å³, and has 10 Pd at 2.44 to 3.19 Å and 3 Mn at 3.31 to 3.35 Å. On Pd2 it would change the volume by −2.8 Å³, and has 6 Pd at 2.60 to 2.78 Å and 6 Mn at 2.70 to 2.80 Å. On Pd3 it would change the volume by −2.5 Å³, and has 6 Pd at 2.57 to 2.76 Å and 6 Mn at 2.67 to 2.94 Å.", "No site between the atoms was calculated. Each cell was relaxed again after the P had been pushed 0.3 Å off its place, so that no symmetry could hold it. That gained no more than 0.02 eV. A lower form may still have been missed. Zero-point motion and the entropy of vibrations are left out."]}, "run_times": {"this_property": ["Choice of a supercell: 3 s on 16 vCPUs (AMD EPYC).", "r²SCAN single point (8 atoms, 1,152 k-points, spin-polarised): 25 s on 16 vCPUs (AMD EPYC).", "r²SCAN single point, 7 runs (spin-polarised): from 17 s (8 atoms, 1,152 k-points) to 5.0 min (64 atoms, 144 k-points) on 16 vCPUs (AMD EPYC), summing to 22 min.", "r²SCAN relaxation in a fixed cell, 15 runs (64 atoms, 16 k-points, spin-polarised): from 57 s (4 steps) to 3.9 min (5 steps) on 16 vCPUs (AMD EPYC), summing to 29 min.", "Together these used 14 vCPU-hours.", "Its runs, timed or not, include those on the perfect crystal, but not any shared ones behind its elements' energies and its competing phases."]}}